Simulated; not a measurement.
{"formula": "K3Er3NpS8", "space_group": "R-3m", "property": "magnetic ground state among collinear orders", "method": {"name": "r²SCAN+rVV10", "program": "Our DFT code, and our DFT code for spin–orbit coupling", "known_error": "On compounds of Ce, Yb and the actinides in our tests, it told rightly whether a magnet has a net moment or is an antiferromagnet in 29 of 41, and gave moments to 30 of 43 that have no magnetic order."}, "notes": ["The moments are spins alone, and a site's is that within a sphere whose radius is about 0.4 of its atom's shortest bond.", "The values with spin–orbit coupling rest on a further run, with no atom moved and the spins started along c. All the others leave it out. A small change in an actinide's spin doesn't show that the coupling matters little.", "Er is calculated as trivalent, with its 4f electrons held in the core, so their moment and levels are left out. Its PAW file is pslibrary's, regenerated with an added f projector that was set by agreement with VASP.", "A partly filled 5f shell has several states in r²SCAN, and a calculation can end in one that is up to 0.1 eV per atom above the lowest, with another gap and another ranking of the magnetic orders.", "The moments on neptunium are the spins alone, without the orbital moment, which opposes the spin and is usually as large or larger. The real moments on neptunium, and their order, may be quite different, or they may vanish.", "r²SCAN puts the filled 5f levels of neptunium too high and the empty ones too low, so the real gap may be much wider than r²SCAN's.", "With spin–orbit coupling a gap in r²SCAN+rVV10 is usually too narrow, so it needn't be nearer the real one than the gap without."], "caution": "Some of these results are doubtful; see the notes after them.", "values": {"magnetic_order_without_4f_moments": "antiferromagnetic", "kind_of_order_is_decided_in_this_method": true, "net_moment_without_4f_moments_μB_per_formula_unit": 0.0, "site_moments_without_4f_moments_μB": {"Np": [2.93, -2.93]}, "with_spin_orbit": {"sizes_of_spin_moments_without_4f_moments_μB": {"Np": 2.77}}, "without_it_on_the_same_k_points": {"sizes_of_spin_moments_without_4f_moments_μB": {"Np": 2.92}}, "list_of_orders": [{"order": "the ground state's order (spins opposed in 2/3 of the Np–Np pairs at 7.92 Å and 1/3 at 8.66 Å)", "energy_meV_per_magnetic_atom": -400}, {"order": "spins opposed in 2/3 of the Np–Np pairs at 7.92 Å and 2/3 at 8.66 Å", "energy_meV_per_magnetic_atom": -400}, {"order": "parallel spins", "energy_meV_per_magnetic_atom": 0}, {"order": "spins opposed in none of the Np–Np pairs at 7.92 Å and all at 8.66 Å", "energy_meV_per_magnetic_atom": 0.1}]}, "structure": {"cell": {"a": 7.929, "c": 22.033}, "sites": [["K", "9d", 0.5, 0, 0.5], ["Er", "9e", 0.5, 0, 0], ["Np", "3a", 0, 0, 0], ["S", "6c", 0, 0, 0.2665], ["S", "18h", 0.1659, 0.8341, 0.0662]], "relaxed_in": "r²SCAN+rVV10", "starting_structure": "a calculated one from the Alexandria database"}, "ground_state": {"method": "r²SCAN+rVV10", "program": "Our DFT code, and our DFT code for spin–orbit coupling", "energy_above_hull_meV_per_atom": 11}, "notes_on_the_results": {"notes": ["By their coarse meshes of k-points, the list's energies can be several meV off.", "Spins are opposed in 2/3 of the Np–Np pairs at 7.93 Å and in 1/3 at 8.65 Å. The spins form alternating (101) layers, 6.6 Å apart. With its spins parallel, the net moment is 3.00 μB per formula unit, which counts the spin outside the spheres too.", "This is the lowest state found from six collinear starts. The list's distances and energies, per Np, are from rougher runs with fewer k-points, on the structure relaxed from parallel spins. With the two compared states relaxed and with the full k-points, this state lies 0.7 meV per Np below parallel spins. In the list, the states at 0 and +0.1 are metals.", "The starting structure's symmetry leaves electrons in a partly filled degenerate level, which this order's lower symmetry splits. Parallel spins weren't found with the same distortion, so the small difference between the two may hold more than a coupling of the spins.", "Spin–orbit coupling, which the search of orders leaves out, splits an f shell's levels by itself, so the real crystal may gain nothing by distorting.", "The list's differences are far larger than the final runs', so its states probably have other fillings of the orbitals, and those differences aren't couplings of the spins.", "The earlier builds can't add it with PAW files that hold 4f electrons in the core. The runs started from the ground state's moments, but not from its filling of the f orbitals, and may have ended in another. The two runs' gaps are 1.42 eV with the coupling and 1.59 eV without it, and the gap that is given adds that change to the ground state's own. The run with the coupling was started afresh, and also from the state without it. The starts ended within 0.1 meV per atom of each other, and the first is given."]}}